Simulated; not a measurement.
{"formula": "MnFe5Pt6", "space_group": "Cmmm", "property": "magnetic ground state among collinear orders", "method": {"name": "r²SCAN", "program": "dft", "known_error": "On metals of V to Ni other than oxides and halides in our tests, it told rightly whether a magnet has a net moment or is an antiferromagnet in 82 of 96, made strong magnets' net moments 14% too large on average, and gave moments to 13 of 22 that have no magnetic order. Its competing phases and elements may have used any of our builds. Put on one zero, their energies agreed within 0.13 meV per atom in nine of ten, but about one magnetic run in fifty ended in another state."}, "notes": ["The moments are spins alone, and a site's is that within a sphere whose radius is about 0.4 of its atom's shortest bond.", "A label such as Fe1 counts that element's sites, in the structure's order.", "The values with spin–orbit coupling rest on a further run, with no atom moved and the spins started along c. All the others leave it out.", "r²SCAN puts the magnetic metals Cr, Fe and Co too low in energy beside many of their compounds, so one that has been made can seem unstable, most of all where that element is among its competing phases.", "Plain r²SCAN's moments in the antiferromagnetic metals that we tested were about right where the measured ones are large, but 1 to 2 μB too high where those are about 2 μB or less. Plain r²SCAN also gives moments, small or large, to many metals that have no magnetic order."], "caution": "Some of these results are doubtful; see the notes after them.", "values": {"magnetic_order": "antiferromagnetic", "kind_of_order_is_decided_in_this_method": true, "net_moment_μB_per_formula_unit": 0.0, "site_moments_μB": {"Mn": [3.96, -3.96], "Fe1": [3.32, -3.32], "Fe2": [3.27, -3.27], "Fe3": [3.32, -3.32], "Pt2": [0.03, -0.03]}, "with_spin_orbit": {"sizes_of_spin_moments_μB": {"Mn": 3.95, "Fe": 3.29}}, "without_it_on_the_same_k_points": {"sizes_of_spin_moments_μB": {"Mn": 3.96, "Fe": 3.3}}, "list_of_orders": [{"order": "the ground state's order (spins opposed in half of the Fe2–Fe2 pairs at 2.63 Å, half of the Fe2–Mn pairs at 2.83 Å and none of the Fe1–Mn pairs at 3.69 Å)", "energy_meV_per_magnetic_atom": -7.7}, {"order": "Fe opposed to Mn (spins opposed in none of the Fe2–Fe2 pairs at 2.63 Å, all of the Fe2–Mn pairs at 2.83 Å and all of the Fe1–Mn pairs at 3.69 Å)", "energy_meV_per_magnetic_atom": -6.3}, {"order": "parallel spins", "energy_meV_per_magnetic_atom": 0}, {"order": "spins opposed in all of the Fe2–Fe2 pairs at 2.63 Å, half of the Fe2–Mn pairs at 2.83 Å and all of the Fe1–Mn pairs at 3.69 Å", "energy_meV_per_magnetic_atom": 55}]}, "structure": {"cell": {"a": 3.926, "b": 11.77, "c": 7.29}, "sites": [["Mn", "2a", 0, 0, 0], ["Fe", "2d", 0, 0, 0.5], ["Fe", "4i", 0, 0.3273, 0], ["Fe", "4j", 0, 0.334, 0.5], ["Pt", "4l", 0, 0.5, 0.251], ["Pt", "8n", 0, 0.1668, 0.2531]], "relaxed_in": "r²SCAN", "starting_structure": "a calculated one from the Alexandria database"}, "ground_state": {"method": "r²SCAN", "program": "dft", "energy_above_hull_meV_per_atom": 21}, "notes_on_the_results": {"notes": ["By their coarse meshes of k-points, the list's energies can be several meV off.", "Spins are opposed in half of the Fe2–Fe2 pairs at 2.68 Å and in half of the Fe1–Fe3 pairs at 2.77 Å. The spins form alternating (110) layers, 1.3 Å apart.", "This is the lowest state found from 47 collinear starts. The list's distances and energies, per Mn or Fe atom, are from rougher runs with fewer k-points, on the structure relaxed from parallel spins. With the two compared states relaxed and with the full k-points, this state lies 23 meV per Mn or Fe atom below parallel spins. The list leaves out further states, from +4.3 up.", "In its magnetic order, a distortion strains the crystal by up to 0.9% and shifts atoms by up to 0.07 Å, which is averaged out in the structure that is given."]}}